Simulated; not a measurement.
{"formula": "ZrSnGe", "space_group": "Cmcm", "property": "relaxed structure and formation energy", "method": {"name": "r²SCAN", "program": "dft", "known_error": "On alloys and other crystals with few anions or none in our tests, it missed measured formation enthalpies by 0.05 eV per atom and volumes by 1.5% on average. Its competing phases and elements may have used any of our builds. Put on one zero, their energies agreed within 0.13 meV per atom in nine of ten, but about one magnetic run in fifty ended in another state."}, "notes": ["A learned potential took the relaxation's first steps, and DFT finished it. No distortion of lower symmetry was looked for, except any that an order of spins or orbitals brings, so the crystal may be unstable against one.", "The values with spin–orbit coupling rest on a further run, with no atom moved. All the others leave it out.", "The hull is built from a list of measured and predicted phases of these elements, in the same method. Most of those were relaxed by a learned potential and then loosely by DFT, which in a few left the potential's cell as it was.", "In our tests the cohesive energies of 22 transition metals missed by 0.4 eV per atom on average, and a compound carries its elements' errors in proportion.", "The states at the Fermi level are averaged over about 0.1 eV.", "Our list of phases has no other structure of this formula, so none was compared.", "r²SCAN puts grey tin, the reference for Sn, about 0.1 eV per atom too far below white tin, the metal (against the real difference in Mehl et al., arXiv:2010.07168). So a metal's formation energy can be about 0.1 eV too high for each Sn atom, as our fit to measured intermetallics also finds, with a wide scatter. That changes its energy above the hull only where elemental Sn is a competing phase."], "values": {"formation_energy_eV_per_atom": -0.484, "energy_above_hull_meV_per_atom": 99, "cohesive_energy_eV_per_atom": 4.76, "band_gap_eV": 0.0, "states_at_fermi_level_per_eV_per_atom": 0.25, "unenhanced_sommerfeld_coefficient_mJ_per_K2_per_mol_of_atoms": 0.6, "density_g_per_cm3": 7.59, "volume_Å3_per_atom": 20.61, "magnetic_order": "none", "formation_energy_with_spin_orbit_eV_per_atom": -0.486, "band_gap_with_spin_orbit_eV": 0.0, "states_at_fermi_level_with_spin_orbit_per_eV_per_atom": 0.25, "dimensions_of_bonding": 3, "is_polar": false, "nearest_neighbours_Å": {"Ge–Ge": 2.66, "Sn–Sn": 2.83, "Zr–Ge": 2.9}, "neighbours": {"Zr": "6 Ge (4 at 2.90 and 2 at 3.12 Å), 4 Sn (2 at 3.09 and 2 at 3.10 Å) and 2 Zr at 3.59 Å", "Sn": "4 Sn at 2.83 Å and 4 Zr (2 at 3.09 and 2 at 3.10 Å)", "Ge": "2 Ge at 2.66 Å and 6 Zr (4 at 2.90 and 2 at 3.12 Å)"}, "shortest_distances_of_other_pairs_Å": {"Sn–Ge": 3.58}, "lowest_mixture_of_other_formulas": [{"formula": "ZrGe", "space_group": "Pnma", "share_of_atoms": 0.667, "formation_energy_eV_per_atom": -0.875, "structure_is_from": "the Materials Project"}, {"formula": "Sn", "share_of_atoms": 0.333}], "energy_above_that_mixture_meV_per_atom": 99}, "structure": {"cell": {"a": 4.026, "b": 15.438, "c": 3.979}, "sites": [["Zr", "4c", 0, 0.0969, 0.25], ["Sn", "4c", 0, 0.7497, 0.25], ["Ge", "4c", 0, 0.4429, 0.25]], "relaxed_in": "r²SCAN", "before_relaxation": {"source": "a calculated one from the Alexandria database", "space_group": "Cmcm", "cell": {"a": 4.059, "b": 15.421, "c": 4.009}, "sites": [["Zr", "4c", 0, 0.0962, 0.25], ["Sn", "4c", 0, 0.7497, 0.25], ["Ge", "4c", 0, 0.4419, 0.25]]}}, "notes_on_the_results": {"notes": ["The formation energy is relative to ω-Zr (lower in r²SCAN than its usual form), grey Sn and diamond Ge.", "No lower state came from starting with parallel spins.", "Its electrons could fill whole bands, but these overlap the next by at least 0.71 eV."]}, "run_times": {"relaxation_and_ground_state": ["The learned potential PET-MAD, first guess at the structure, which DFT may not use (6 atoms): 9 s on 4 vCPUs (AMD EPYC).", "r²SCAN single point, 5 runs (6 atoms): from 7 s (64 k-points, spin-polarised) to 13 s (280 k-points, light settings) on 4 vCPUs (AMD EPYC), summing to 44 s.", "r²SCAN relaxation (6 atoms, 320 k-points, 6 steps): 13 s on 4 vCPUs (AMD EPYC).", "r²SCAN single point with band energies, 2 runs (6 atoms, 384 k-points): 8 s (bands at 302 k-points) and 11 s (bands at 1,005 k-points) on 16 vCPUs.", "r²SCAN single point with band energies, 2 runs (6 atoms, 384 k-points): 18 s (bands at 58 k-points) and 21 s (bands at 43 k-points) on 4 vCPUs (AMD EPYC).", "r²SCAN single point with density of states (6 atoms, 160 k-points, 1,280-point k-mesh for the density of states): 12 s on 4 vCPUs (AMD EPYC).", "r²SCAN+SOC single point with density of states (6 atoms, 160 k-points, 1,280-point k-mesh for the density of states): 12 s on 16 vCPUs (AMD EPYC).", "Together these used 16 vCPU-minutes."]}}